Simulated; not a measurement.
{"formula": "LiN3", "space_group": "C2/m", "property": "point defect", "of": {"defect": "O on N's site", "site": ["N", "4i", 0.3849, 0, 0.2605]}, "method": {"name": "HSE06 supercell at one k-point, with the atoms held where r²SCAN left them after a search in PBEsol, and corrected for its size", "program": "VASP 6.6.1, with our DFT code for the band gap and the permittivities, and pydefect 0.10.1 for the correction"}, "notes": ["Only the nearest neighbours are listed, so longer bonds may be left out.", "The remaining notes are on the crystal's structure and ground state.", "r²SCAN makes azides too stable beside N₂. So an azide can seem stable though the real one would release energy by giving off N₂.", "The gap in r²SCAN is typically 20 to 30% too narrow, by our tests."], "caution": "Some of these results are doubtful; see the notes after them.", "values": {"host_band_gap_eV": 5.02, "stable_charges": [1, 0, -1, -2], "transition_levels": [{"charges": "+1/0", "above_valence_band_eV": 1.9, "below_conduction_band_eV": 3.12}, {"charges": "0/-1", "above_valence_band_eV": 2.32, "below_conduction_band_eV": 2.7}, {"charges": "-1/-2", "above_valence_band_eV": 4.69, "below_conduction_band_eV": 0.33}]}, "structure": {"cell": {"a": 5.541, "b": 3.296, "c": 4.849, "beta": 105.03}, "sites": [["Li", "2a", 0, 0, 0], ["N", "2d", 0, 0.5, 0.5], ["N", "4i", 0.3849, 0, 0.2605]], "relaxed_in": "r²SCAN", "starting_structure": "a calculated one from the Materials Project"}, "ground_state": {"method": "r²SCAN", "program": "our DFT code", "energy_above_hull_meV_per_atom": 52, "magnetic_order": "none"}, "notes_on_the_results": {"notes": ["Charges from +1 to −3 were calculated, in a supercell of 72 atoms whose images lie 9.7 Å apart. There, at one mean-value k-point, away from Γ, VASP relaxed 20 defect structures with PBEsol, and then, with r²SCAN, the best at each charge that the defect held. A relaxation stops, often at its first step in the second functional, once it is predicted to gain under 4 meV more in the first or 8 meV in the second, and that gain is counted. One that runs out of steps may have up to 50 meV left. The size correction (after Kumagai and Oba) uses a static permittivity of 6.6 to 13.4 by axis. Of two sites it is on the one that is lowest at a charge of +1, by 4.55 eV in PBEsol. Its other charges were started only there, and on another site its levels may differ.", "VASP then ran HSE06 on five of the defect's structures and on the perfect cell, with the atoms held. Those are the states that were stable in r²SCAN or might become so, and the hybrid hasn't tested any other charge. The valence-band top is the perfect cell's highest level, moved by r²SCAN's step from its k-point to the true top, and the gap of 5.0 eV is HSE06's by our DFT code.", "As the Fermi level rises through the gap, the defect's charge goes from +1 to 0, then −1, then −2. (+1/0) lies 1.90 eV above the valence-band top and 3.12 eV below the conduction-band bottom. (0/−1) lies 2.32 eV above the valence-band top and 2.70 eV below the conduction-band bottom. (−1/−2) lies 4.69 eV above the valence-band top and 0.33 eV below the conduction-band bottom.", "Counting from the valence-band top, the study from r²SCAN's energies, in the same gap, has (+1/0) at 1.78 eV; (0/−1) at 2.30 eV; (−1/−2) at 4.63 eV.", "At a charge of +1, it has 1 N at 1.19 Å, where N had 1 N at 1.17 Å. At a charge of 0, with one unpaired electron and 75% of the atoms' spin on two N, it has 1 N at 1.32 Å, where N had 1 N at 1.17 Å. At a charge of −1, it has 4 Li at 1.83 Å, where N had 1 N at 1.17 Å (of which 1 N is now 2.24 Å away), and lies 0.9 Å off the site, and one Li atom has moved 1.3 Å towards the defect's site. At a charge of −2, with one unpaired electron and 88% of the atoms' spin on two N, it has 4 Li at 1.78 to 1.81 Å, where N had 1 N at 1.17 Å (of which 1 N is now 2.60 Å away), and lies 1.0 Å off the site, and 2 Li atoms have moved 1.1 to 1.3 Å towards the defect's site.", "At a charge of −1, HSE06 leaves a force of 1.6 eV/Å, net of any in the perfect cell, on an atom, so that state might gain up to some tenths of an eV by relaxing.", "In the study in r²SCAN, the last electron at a charge of −2 is bound hardly more deeply, if at all, than one that traps itself in the perfect crystal, which gains 1.41 eV with its self-interaction avoided. So it may belong or pass to the host, and that charge may not be stable. HSE06 often makes so wide a gap too narrow, by a few tenths of an eV or, in the widest, by over 2 eV, so levels may lie further from one edge or both than is given, and one just inside the true gap may be missed."], "on_the_method": {"known_error": "Twenty donors' levels were 0.13 eV from measured ones on average, but the eight deeper than 0.1 eV were 0.3 off and the worst 1.2."}}, "run_times": {"this_property": ["Our DFT code, r²SCAN single point (4 atoms, 196 k-points): 6 s on 4 vCPUs (Intel Xeon).", "Our DFT code, HSE06 single point with band energies (4 atoms, 147 k-points, bands at 6 k-points): 8 s on 16 vCPUs (Intel Xeon).", "Our DFT code, r²SCAN single point with band energies (4 atoms, 405 k-points, bands at 4 k-points): 9 s on 4 vCPUs (Intel Xeon).", "Our DFT code, r²SCAN DFPT Γ-point phonons, permittivity and Born charges with their ground state (4 atoms, 196 k-points, further k-points of its own for the field's response): 13 s on 4 vCPUs (AMD EPYC).", "pydefect, finite-size charge corrections, 26 runs: 1 to 3 s each on 4 vCPUs, summing to 48 s.", "Its runs, timed or not, include those on the perfect crystal, and the semilocal search for the defect's structures."]}}